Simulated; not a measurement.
{"formula": "MgZn3O4", "space_group": "Pmn2_1", "property": "vacancy", "of": {"defect": "Mg vacancy", "charge": 0}, "method": {"name": "r²SCAN supercell, relaxed in a fixed cell", "program": "dft", "known_error": "In 25 pure metals the vacancy's energy was 0.3 eV from the measured one on average and up to 1.1 eV off, and five vacancies other than O's in compounds with a gap were 0.2 to 1.1 eV too low; no alloy or metallic compound was checked, and of magnetic compounds only two oxides, whose O vacancies were 0.3 and 0.9 eV too high."}, "notes": ["It is in a supercell of 64 atoms that repeats every 10.0 Å.", "In the compound the chemical potential of Mg is at most its element's, and wherever it is lower, the vacancy costs less by as much.", "Only the neutral defect was calculated, though in a crystal with a gap a charged one may cost less.", "The remaining notes are on the crystal's structure and ground state.", "The gap of an oxide of Zn, Cd, In or tetravalent Sn in r²SCAN is often half the real one."], "caution": "Some of these results are doubtful; see the notes after them.", "values": {"formation_energy_with_its_atom_put_in_its_element_eV": 8.7, "the_same_with_no_atom_moved_eV": 9.26, "element_as": "hcp Mg (space group P6_3/mmc)", "change_of_net_moment_muB": 2.0}, "structure": {"cell": {"a": 6.486, "b": 5.617, "c": 5.187}, "sites": [["Mg", "2a", 0, 0.1659, 0], ["Zn", "2a", 0, 0.8307, 0.4997], ["Zn", "4b", 0.2499, 0.3342, 0.5], ["O", "2a", 0, 0.1657, 0.6195], ["O", "2a", 0, 0.8339, 0.1175], ["O", "4b", 0.2487, 0.3326, 0.1178]], "relaxed_in": "r²SCAN", "starting_structure": "a calculated one from the Alexandria database"}, "ground_state": {"method": "r²SCAN", "program": "dft", "energy_above_hull_meV_per_atom": 24, "magnetic_order": "none"}, "notes_on_the_results": {"notes": ["Relaxing moves the nearest atoms: 4 O by 0.18 to 0.59 Å outwards. The only distance that shortens by 0.4 Å or more, to under 3.6 Å, is Mg–O, from 3.21 to 2.31 Å.", "The crystal's gap in r²SCAN is 1.95 eV, and the vacancy leaves 2.0 empty states about 0.2 eV above the valence band.", "Many real oxides, nitrides and halides trap a hole on one or two anions beside a cation's vacancy, and a functional without exact exchange tends to spread it. So such a vacancy's empty levels may lie much deeper in the gap, and nothing here shows that it is a shallow acceptor.", "A learned potential (PET-OMat) gave DFT its first guess, and found no other low minimum by pushing the atoms around this vacancy. From the undistorted crystal, DFT reached the same energy. Four further starting structures for DFT had a new bond between two of the vacancy's anions. Those gave no clearly lower form. Also relaxed: the same site from a starting structure with bonded anions, 1.17 eV higher (its largest move is O's 0.91 Å, its shortest new contact is O–O at 1.51 Å and its highest filled level lies about 0.4 eV above the valence band); the same site from a starting structure with bonded anions, 1.49 eV higher (its largest move is O's 1.16 Å, its shortest new contact is O–O at 1.54 Å and its highest filled level lies about 0.4 eV above the valence band); the same site from a starting structure with bonded anions, 1.58 eV higher (its largest move is O's 1.11 Å, its shortest new contact is O–O at 1.54 Å and its highest filled level lies about 0.4 eV above the valence band)."]}, "run_times": {"this_property": ["The learned potential PET-OMat, relaxations of a supercell with a vacancy (63 atoms, 1 defect position): 33 s on 16 vCPUs (AMD EPYC).", "r²SCAN relaxation in a fixed cell, 9 runs (2×2×2 k-mesh): from 16 s (64 atoms, 5 steps) to 37 s (63 atoms, spin-polarised, 4 steps) on 16 vCPUs (AMD EPYC), summing to 3.6 min.", "r²SCAN single point, 18 runs (63 atoms, spin-polarised): from 16 s (2×2×2 k-mesh) to 62 s (3×3×3 k-mesh) on 16 vCPUs (AMD EPYC), summing to 8.0 min.", "r²SCAN single point, 2 runs (16 atoms): 9 s (32 k-points) and 18 s (108 k-points) on 4 vCPUs (AMD EPYC).", "Together these used 3.3 vCPU-hours.", "Its runs, timed or not, include those on the perfect crystal, but not any shared ones behind its element's energy."]}}